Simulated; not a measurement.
{"formula": "Rb2LiLuF6", "space_group": "Fm-3m", "property": "spin–orbit splittings at the band edges", "method": {"name": "r²SCAN with spin–orbit coupling", "program": "dft", "known_error": "In our tests on 11 semiconductors with no atom heavier than tellurium, r²SCAN's split-off energies were typically 5% under the measured ones (in Carrier and Wei, arXiv:cond-mat/0403409), while its gaps are usually too narrow, and its spin splittings have had only one test against measurement (Sakano et al., arXiv:1205.3005)."}, "notes": ["The bands, and so the gap, were made self-consistent with spin–orbit coupling, with no atom moved.", "The crystal has an inversion, which with time reversal keeps every level twofold, so no band's spins are split.", "r²SCAN puts lutetium's filled 4f level too high, so it may form the valence top here or mix into it, where a real crystal's doesn't.", "The remaining notes are on the crystal's structure and ground state.", "r²SCAN puts Lu's filled 4f levels above fluorine's 2p band, so a fluoride's gap can be too narrow in r²SCAN. In our tests two Lu fluorides' gaps lay 1.2 to 1.3 eV under those with Y in place of Lu, against 0.2 to 0.3 in HSE06.", "The gap of a halide in r²SCAN is typically 25 to 35% too narrow, by our tests."], "structure": {"cell": {"a": 8.466}, "sites": [["Rb", "8c", 0.25, 0.25, 0.25], ["Li", "4a", 0, 0, 0], ["Lu", "4b", 0.5, 0.5, 0.5], ["F", "24e", 0.2485, 0, 0]], "relaxed_in": "r²SCAN", "starting_structure": "a guess, made by putting other elements into another crystal's structure, and relaxing or resizing it with learned potentials"}, "values": {"r²SCAN_gap_without_the_coupling_eV": 7.15, "r²SCAN_gap_with_the_coupling_eV": 6.53, "valence_top_at": "Γ", "conduction_bottom_at": "Γ", "valence_spin_splitting_meV": 0, "valence_spin_splitting_coefficient_α_eV_Å": 0, "conduction_spin_splitting_meV": 0, "conduction_spin_splitting_coefficient_α_eV_Å": 0}, "ground_state": {"method": "r²SCAN", "program": "dft", "energy_above_hull_meV_per_atom": 13, "magnetic_order": "none"}, "notes_on_the_results": {"notes": ["Without the coupling, neither edge is a threefold level that lies clear of the other bands, so no split-off energy is given."]}, "run_times": {"this_property": ["r²SCAN+SOC single point with band energies (10 atoms, 4×4×4 k-mesh, with a search for the band edges over many further k-points): 8 s on 16 vCPUs (Intel Xeon)."]}}